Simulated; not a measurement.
{"formula": "CsGaH4", "space_group": "P4_2/nmc", "property": "Bader charges", "method": {"name": "r²SCAN, with Bader's analysis of the density", "program": "our DFT code", "known_error": "In our tests on over 100 crystals, our DFT code's and VASP's mean charges of an element differed by 0.01 e in the median, and by about 0.3 e at most, in perchlorates, where our DFT code's match a calculation with all the electrons."}, "notes": ["A Bader charge is not an oxidation state: in a salt it's usually smaller, and in an alloy it also counts how the atoms share the space.", "Our own script averages the atoms' charges, and gives any maximum of the density on a bond between two like atoms of a non-metal or metalloid to those atoms.", "The remaining notes are on the crystal's structure and ground state.", "The gap in r²SCAN is typically 20 to 30% too narrow, by our tests."], "structure": {"origin_choice": 2, "cell": {"a": 5.567, "c": 7.794}, "sites": [["Cs", "2a", 0.75, 0.25, 0.75], ["Ga", "2b", 0.75, 0.25, 0.25], ["H", "8g", 0.25, 0.5173, 0.6324]], "relaxed_in": "r²SCAN", "starting_structure": "a calculated one from the Materials Project"}, "values": {"mean_charges_e": {"Cs": 0.85, "Ga": 1.03, "H": -0.47}, "mean_basin_volumes_Å3": {"Cs": 40.5, "Ga": 17.9, "H": 14.2}}, "ground_state": {"method": "r²SCAN", "program": "our DFT code", "energy_above_hull_meV_per_atom": 0, "magnetic_order": "none"}, "notes_on_the_results": {"notes": ["The basins leave out 4% of the cell, where the density is under 0.001 electrons per bohr³."]}, "run_times": {"this_property": ["Our DFT code, r²SCAN single point with Bader charges (12 atoms, 150 k-points): 12 s on 4 vCPUs (Intel Xeon)."]}}